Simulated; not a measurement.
{"formula": "Sr5Ca3Te8", "space_group": "R-3m", "property": "lattice thermal conductivity", "of": {"temperature_K": 300}, "method": {"name": "the phonons' Boltzmann equation with three-phonon, four-phonon and isotope scattering, and wave-like tunnelling between branches, on forces from r²SCAN+rVV10", "program": "The DFT code, phono3py 4.13 and FourPhonon 1.3, with our own scripts for the force constants", "known_error": "In our test of r²SCAN near 300 K on 44 crystals that are bonded in three dimensions, it lay typically 13% above single crystals' measured values and 50% above polycrystals', and one in ten was off by a factor of 2."}, "notes": ["Sr and Ca are ordered here on sites with like surroundings, over which a real sample may mix them at random. The conductivity is the ordered model's. Scattering by disorder is left out, so the disordered alloy's may be several times lower, above all where it mixes unlike masses.", "The conductivity is a mean over directions, for the perfect lattice as it is at 0 K, whether or not that survives to this temperature.", "The force constants were fitted to the forces in 84 randomly displaced supercells, with Born charges found by perturbation theory with r²SCAN.", "The strongest bonds set the cubic forces' share, which says little of a loosely held atom.", "The carriers' medians are weighted by the heat that each mode carries, and that of the free path needn't be the product of the other two. These medians follow whichever modes still carry the heat, so more scattering can raise them.", "Branches are counted from the lowest at each wavevector.", "The phonons' mesh has 441 wavevectors, and a listed mode's share of the heat is that of all its equivalent wavevectors together. The modes nearest Γ also stand for the longer waves that the mesh misses, so their shares, and those of the lowest frequencies, depend on the mesh.", "Tunnelling between branches is in the conductivity, and is left out of the shares of the heat and of the medians.", "This cell is nearly made up of copies of a smaller one, whose branches it folds together, so tunnelling's share isn't settled. In our test, on structures that a learned potential relaxed and with its forces, practically pure MgO, Si and AlN in cells of 16 to 64 atoms got 11 to 25% less conductivity than in their own cells, and up to 22% of it counted as tunnelling, against under 1%.", "An element's sites are numbered in the order in which the structure lists them.", "Wavevectors q are in the reciprocal axes of the conventional cell.", "The values leave out spin–orbit coupling.", "The remaining notes are on the crystal's structure and ground state.", "The gap in r²SCAN+rVV10 is typically 20 to 30% too narrow, by our tests.", "With spin–orbit coupling a gap in r²SCAN+rVV10 is usually too narrow, so it needn't be nearer the real one than the gap without."], "values": {"conductivity_W_per_m_K": 5.8, "conductivity_by_axis_W_per_m_K": {"a": 5.5, "b": 5.5, "c": 6.4}, "isotopically_pure_conductivity_W_per_m_K": 5.9, "conductivity_in_100_nm_grains_W_per_m_K": 3.9, "conductivity_by_axis_within_one_100_nm_grain_W_per_m_K": {"a": 3.8, "b": 3.8, "c": 4.0}, "frequency_below_which_heat_is_carried_in_100_nm_grains_cm-1": {"50%": 58, "90%": 95}, "percent_of_heat_by_the_lowest_three_branches_in_100_nm_grains": 38, "lattice_thermal_diffusivity_mm2_per_s": 5.0, "isochoric_heat_capacity_MJ_per_m3_K": 1.15, "heat_carriers": {"median_free_path_nm": 34, "median_speed_km_per_s": 1.8, "median_lifetime_ps": 18, "percent_of_heat_capacity_that_carries_half_the_heat": 4.2}, "frequency_below_which_heat_is_carried_cm-1": {"50%": 50, "90%": 91}, "percent_of_heat_by_frequency_cm-1": {"0 to 20": 14, "20 to 30": 10, "30 to 40": 12, "40 to 50": 14, "50 to 60": 16, "60 to 70": 10, "70 to 80": 7, "80 to 90": 6, "90 to 100": 6, "over 100": 5}, "percent_of_heat_by_branch": {"1": 25, "2": 14, "3": 14, "4": 5, "5": 6, "6": 3, "7 to 48": 33}, "modes_that_carry_the_most_heat": [{"branch": 2, "at": "q = (0, 1/7, 1/3)", "equivalent_wavevectors": 6, "frequency_cm-1": 15, "speed_km_per_s": 1.9, "lifetime_ps": 340, "percent_of_heat": 3.3}, {"branch": 1, "at": "q = (0, 1/7, 1/3)", "equivalent_wavevectors": 6, "frequency_cm-1": 15, "speed_km_per_s": 1.8, "lifetime_ps": 350, "percent_of_heat": 3.3}, {"branch": 1, "at": "q = (1/7, 1/7, 0)", "equivalent_wavevectors": 6, "frequency_cm-1": 20, "speed_km_per_s": 1.9, "lifetime_ps": 300, "percent_of_heat": 2.6}, {"branch": 3, "at": "q = (0, 0, 1/3)", "equivalent_wavevectors": 2, "frequency_cm-1": 18, "speed_km_per_s": 3.6, "lifetime_ps": 200, "percent_of_heat": 2.6}, {"branch": 1, "at": "q = (1/7, 2/7, 1/3)", "equivalent_wavevectors": 12, "frequency_cm-1": 30, "speed_km_per_s": 1.6, "lifetime_ps": 140, "percent_of_heat": 1.6}, {"branch": 1, "at": "q = (1/7, 0, 2/3)", "equivalent_wavevectors": 6, "frequency_cm-1": 22, "speed_km_per_s": 1.9, "lifetime_ps": 160, "percent_of_heat": 1.3}, {"branch": 3, "at": "q = (1/7, 0, 1/3)", "equivalent_wavevectors": 6, "frequency_cm-1": 29, "speed_km_per_s": 3.7, "lifetime_ps": 28, "percent_of_heat": 1.1}, {"branch": 1, "at": "q = (1/7, 1/7, 1)", "equivalent_wavevectors": 12, "frequency_cm-1": 33, "speed_km_per_s": 1.7, "lifetime_ps": 88, "percent_of_heat": 1.1}], "heat_capacity_weighted_anharmonic_linewidth_percent_of_frequency": 1.1, "cubic_forces_at_classical_thermal_displacements_percent_of_harmonic": 20, "four_phonon_percent_of_heat_carrying_phonons_scattering": 10, "tunnelling_percent_of_conductivity": null}, "structure": {"cell": {"a": 9.26, "c": 22.692}, "sites": [["Sr", "3a", 0, 0, 0], ["Sr", "3b", 0, 0, 0.5], ["Sr", "9d", 0.5, 0, 0.5], ["Ca", "9e", 0.5, 0, 0], ["Te", "6c", 0, 0, 0.2542], ["Te", "18h", 0.1638, 0.8362, 0.5862]], "relaxed_in": "r²SCAN+rVV10", "starting_structure": "a calculated one from the Alexandria database"}, "ground_state": {"method": "r²SCAN+rVV10", "program": "dft", "energy_above_hull_meV_per_atom": 9, "magnetic_order": "none"}, "notes_on_the_results": {"notes": ["The conductivity would be 12% higher without four-phonon scattering, and 1% lower in the relaxation-time approximation.", "Our own correction for the longest sound waves, which phono3py's mesh samples poorly, gives 6% of the conductivity.", "The grains' walls are taken to scatter every phonon. The conductivity in grains includes 0.34 W/(m K) of tunnelling, which was calculated again with the walls' scattering added to the modes' widths. The values by axis within one grain include tunnelling.", "Tunnelling isn't calculated again for the mean values without four-phonon scattering and with one isotope of each element, but is held at 0.33 W/(m K).", "By the fitted force constants, the lowest optical mode at Γ is 51 cm⁻¹, with 62% of its kinetic energy on Te (31% on Te2 and 31% on Te1) and 34% on Sr (13% on Sr3 and 11% on Sr1); and the lowest mode of the waves that double the cell, at q = (0, 1/2, 1), is 39 cm⁻¹, with 62% of its kinetic energy on Te (62% on Te2) and 34% on Sr (12% on Sr1 and 12% on Sr2). Under 40 cm⁻¹ the fit can be off by tens of cm⁻¹, and can hide a weak instability. A mode can be low because its atoms are heavy, so these shares needn't show which atom is held most loosely.", "A separate calculation of its harmonic spectrum, by frozen waves, found no imaginary mode at its own wavevectors."]}, "run_times": {"this_property": ["Drawing of randomly displaced supercells: 1 s on 4 vCPUs (AMD EPYC).", "r²SCAN+rVV10 single point, 88 runs: from 11 s (48 atoms, 4 k-points) to 72 s (80 atoms, 9 k-points) on 16 vCPUs (AMD EPYC), summing to 32 min.", "r²SCAN DFPT permittivity and Born charges with their ground state (16 atoms, 3×3×3 k-mesh, further k-points of its own for the field's response): 48 s on 16 vCPUs (AMD EPYC).", "phono3py and FourPhonon, phonon Boltzmann transport with three-phonon scattering and randomly sampled four-phonon processes, after a fit of force constants to given forces (16 atoms, 441 three-phonon q-points): 2.4 min on 16 vCPUs (AMD EPYC).", "Together these used 9.5 vCPU-hours."]}}